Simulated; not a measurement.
{"formula": "Ni2MoGa", "space_group": "P4/mmm", "property": "relaxed structure and formation energy", "method": {"name": "r²SCAN", "program": "dft", "known_error": "On alloys and other crystals with few anions or none in our tests, it missed measured formation enthalpies by 0.05 eV per atom and volumes by 1.5% on average. Its competing phases and elements may have used any of our builds. Put on one zero, their energies agreed within 0.13 meV per atom in nine of ten, but about one magnetic run in fifty ended in another state."}, "notes": ["A learned potential took the relaxation's first steps, and DFT finished it. No distortion of lower symmetry was looked for, except any that an order of spins or orbitals brings, so the crystal may be unstable against one.", "The hull is built from a list of measured and predicted phases of these elements, in the same method. Most of those were relaxed by a learned potential and then loosely by DFT, which in a few left the potential's cell as it was.", "In our tests the cohesive energies of 22 transition metals missed by 0.4 eV per atom on average, and a compound carries its elements' errors in proportion.", "The states at the Fermi level are averaged over about 0.1 eV.", "Our list of phases has no other structure of this formula, so none was compared."], "structure": {"cell": {"a": 2.672, "c": 6.926}, "sites": [["Ni", "2g", 0, 0, 0.2677], ["Mo", "1c", 0.5, 0.5, 0], ["Ga", "1d", 0.5, 0.5, 0.5]], "relaxed_in": "r²SCAN", "before_relaxation": {"source": "a calculated one from the Alexandria database", "space_group": "P4/mmm", "cell": {"a": 2.705, "c": 6.994}, "sites": [["Ni", "2g", 0, 0, 0.2667], ["Mo", "1c", 0.5, 0.5, 0], ["Ga", "1d", 0.5, 0.5, 0.5]]}}, "values": {"formation_energy_eV_per_atom": -0.169, "energy_above_hull_meV_per_atom": 81, "cohesive_energy_eV_per_atom": 4.61, "band_gap_eV": 0.0, "states_at_fermi_level_per_eV_per_atom": 0.8, "unenhanced_sommerfeld_coefficient_mJ_per_K2_per_mol_of_atoms": 1.89, "density_g_per_cm3": 9.5, "volume_Å3_per_atom": 12.36, "magnetic_order": "none", "dimensions_of_bonding": 3, "is_polar": false, "nearest_neighbours_Å": {"Ni–Ga": 2.48, "Ni–Mo": 2.65}, "neighbours": {"Ni": "4 Ga at 2.48 Å, 4 Mo at 2.65 Å and 4 Ni at 2.67 Å [cuboctahedron]", "Mo": "8 Ni at 2.65 Å and 4 Mo at 2.67 Å [cuboctahedron]", "Ga": "8 Ni at 2.48 Å and 4 Ga at 2.67 Å [cuboctahedron]"}, "shortest_distances_of_other_pairs_Å": {"Mo–Ga": 3.46}, "lowest_mixture_of_other_formulas": [{"formula": "Ni2Ga", "space_group": "Pmma", "share_of_atoms": 0.75, "formation_energy_eV_per_atom": -0.333, "structure_is_by_analogy": true}, {"formula": "Mo", "share_of_atoms": 0.25}], "energy_above_that_mixture_meV_per_atom": 81}, "notes_on_the_results": {"notes": ["The formation energy is relative to ferromagnetic fcc Ni, bcc Mo and α-Ga.", "No lower state came from starting with parallel or opposed spins. The first, coarse run had moments, which died in the relaxation."]}, "run_times": {"relaxation_and_ground_state": ["The learned potential PET-OMat, first guess at the structure, which DFT may not use (4 atoms): 11 s on 4 vCPUs (AMD EPYC).", "r²SCAN single point, 18 runs: from 7 s (4 atoms, 784 k-points, light settings) to 29 s (8 atoms, 392 k-points, spin-polarised, light settings) on 4 vCPUs (Intel Xeon), summing to 4.5 min.", "r²SCAN single point (8 atoms, 384 k-points, spin-polarised, light settings): 11 s on 16 vCPUs (Intel Xeon).", "r²SCAN relaxation, 2 runs (4 atoms, 726 k-points, spin-polarised, 6 steps): 28 s each on 4 vCPUs (Intel Xeon).", "r²SCAN relaxation (4 atoms, 4,332 k-points, 6 steps): 15 s on 16 vCPUs (Intel Xeon).", "r²SCAN single point with band energies (4 atoms, 864 k-points, bands at 378 k-points): 15 s on 4 vCPUs (Intel Xeon).", "Together these used 30 vCPU-minutes."]}}